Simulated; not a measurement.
{"formula": "BaPdCm2O5", "space_group": "P4/mbm", "property": "band gap", "method": {"name": "HSE06, without phonons or spin–orbit coupling, but for the values that name the coupling", "program": "dft", "known_error": "We have no test on such magnets, and in our tests on four magnetic dioxides of actinides HSE06 missed the measured gap by 0.3 eV on average."}, "notes": ["Whether the gap is direct is judged in the zone of the magnetic cell, which is twice as large as the crystal's primitive cell and folds its bands.", "That is with the moments along c, and is only an estimate, since a magnet's band edges may be other states in the two methods.", "The remaining notes are on the crystal's structure and ground state.", "Nearly all the compounds of Cm from which the hull is built are copies of like elements' compounds, so a missing competing phase is likelier than usual.", "r²SCAN can choose the wrong magnetic order, or give one to a crystal that really has none."], "caution": "The crystal's structure or ground state is in some doubt; see the notes after the results.", "values": {"band_gap_eV": 3.67, "gap_type": "indirect", "least_direct_gap_eV": 3.78, "band_gap_with_spin_orbit_eV": 3.41}, "structure": {"cell": {"a": 6.699, "c": 5.918}, "sites": [["Ba", "2a", 0, 0, 0], ["Pd", "2d", 0, 0.5, 0], ["Cm", "4h", 0.1734, 0.6734, 0.5], ["O", "2b", 0, 0, 0.5], ["O", "8k", 0.3579, 0.8579, 0.2508]], "relaxed_in": "r²SCAN", "starting_structure": "a guess, made by putting other elements into another crystal's structure, with its cell estimated from like compounds, by learned potentials and a fit to DFT's volumes"}, "ground_state": {"method": "r²SCAN", "program": "dft", "energy_above_hull_meV_per_atom": 0, "band_gap_eV": 2.18, "band_gap_with_spin_orbit_eV": 1.92, "magnetic_order": "antiferromagnetic"}, "notes_on_the_results": {"notes": ["The gap with spin–orbit coupling is HSE06's, less the 0.26 eV that the coupling takes from the gap in r²SCAN on this structure.", "The remaining notes are on the crystal's structure and ground state.", "The ground state's band edges weren't searched for again with spin–orbit coupling, so its gap with that may be too wide."]}, "run_times": {"this_property": ["HSE06 single point with band energies (36 atoms, 18 k-points, bands at 5 k-points, spin-polarised): 6.8 min on 32 vCPUs (Intel Xeon)."]}}